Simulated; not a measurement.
{"formula": "KLiCrCl6", "space_group": "C2", "property": "Bader charges", "method": {"name": "r²SCAN+U+rVV10 (U = 1 eV on Cr), with Bader's analysis of the density", "program": "our DFT code", "known_error": "In our tests on over 100 crystals, our DFT code's and VASP's mean charges of an element differed by 0.01 e in the median, and by about 0.3 e at most, in perchlorates, where our DFT code's match a calculation with all the electrons."}, "notes": ["A Bader charge is not an oxidation state: in a salt it's usually smaller, and in an alloy it also counts how the atoms share the space.", "Our own script averages the atoms' charges, and gives any maximum of the density on a bond between two like atoms of a non-metal or metalloid to those atoms.", "The remaining notes are on the crystal's structure and ground state.", "In our tests on five chlorides and bromides, the gap in r²SCAN with a U was up to 1.5 eV too narrow.", "r²SCAN+U+rVV10 can choose the wrong magnetic order, or give one to a crystal that really has none.", "With a U, an order of the d orbitals can distort a crystal far more than it really does."], "caution": "The crystal's structure or ground state is in some doubt; see the notes after the results.", "values": {"mean_charges_e": {"K": 0.88, "Li": 0.91, "Cr": 1.76, "Cl": -0.59}, "mean_basin_volumes_Å3": {"K": 21.6, "Li": 3.4, "Cr": 8.5, "Cl": 31.2}}, "structure": {"cell": {"a": 6.303, "b": 10.709, "c": 6.766, "beta": 90.03}, "sites": [["K", "2a", 0, 0, 0], ["Li", "2b", 0, 0.6705, 0.5], ["Cr", "2b", 0, 0.335, 0.5], ["Cl", "4c", 0.1373, 0.4897, 0.6954], ["Cl", "4c", 0.1715, 0.1873, 0.6978], ["Cl", "4c", 0.21, 0.8186, 0.7034]], "relaxed_in": "r²SCAN+U+rVV10 (U = 1 eV on Cr)", "starting_structure": "a calculated one from the Alexandria database"}, "ground_state": {"method": "r²SCAN+U+rVV10", "program": "our DFT code", "energy_above_hull_meV_per_atom": 116, "magnetic_order": "ferromagnetic", "kind_of_order_is_decided_in_this_method": false}, "notes_on_the_results": {"notes": ["The basins leave out 3% of the cell, where the density is under 0.001 electrons per bohr³.", "The remaining notes are on the crystal's structure and ground state.", "The crystal's relaxation began in space group P312 with 9 atoms in the primitive cell, and didn't keep that symmetry.", "The magnetic order is undecided, since the lowest states are too close to rank with confidence."]}, "run_times": {"this_property": ["Our DFT code, r²SCAN+U+rVV10 single point with Bader charges (9 atoms, 192 k-points, spin-polarised): 57 s on 16 vCPUs (Intel Xeon)."]}}